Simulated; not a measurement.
{"formula": "MoTe2", "space_group": "P6_3/mmc", "property": "a dopant's or impurity's charge states, levels and formation energy", "of": {"defect": "interstitial Ta"}, "series": ["Guests between the atoms in MoTe2 (P6_3/mmc)", "Ta between the atoms in different crystals"], "results": {"r²SCAN+rVV10": {"method": {"name": "r²SCAN+rVV10 supercell at one k-point, searched from several starting structures in PBEsol, with more supplied afterwards, corrected for its size, and set against HSE06's band edges, with the energies of the states that are stable or nearly so from a larger supercell of 114 atoms at four k-points", "program": "VASP 6.6.1 for the supercells and the alignment of the band edges, and our DFT code for the host's permittivities, gap in HSE06 and competing phases, with our own scripts for the search, the relaxations and the size correction", "known_error": "As it's run here, against 10 measured levels of interstitials (all in Si or Ge), this method was 0.08 eV off on average, or 7% of the gap (18% at worst), where guessing mid-gap is 27% off. Any that it didn't find in the gap (2) count as at its edge. That passed our mark. As it's run here, against 33 measured levels of 4d and 5d metals on a site (21 in Si or Ge), this method was 0.18 eV off on average, or 14% of the gap (35% at worst), and mostly too high, where guessing mid-gap is 26% off. Any that it didn't find in the gap (5) count as at its edge. That passed our mark. The tests of the method as it's run here weren't blind: the calculation, and our rules for which values count, were refined after results on those cases had been seen, though nothing was fitted to them. Formation energies were checked only for 8 interstitial 3d metals in Si, and were 0.43 eV (16%) from measured ones on average, and mostly too low.", "formation_energies": "They are VASP's, all lowered by 0.10 eV, which is our DFT code's difference from it on single points at a charge of +1, each with its own elements. That is because VASP's PAW files here are lighter."}, "values": {"host_band_gap_in_HSE06_eV": 1.19, "stable_charges": [1, -1], "transition_levels": [{"charges": "+1/-1", "above_valence_band_eV": 0.63}], "formation_energy_with_fermi_level_at_valence_band_top_eV": {"+2": 1.95, "+1": 1.62, "0": 2.44, "-1": 2.88}, "formation_energy_with_fermi_level_in_mid_gap_eV": 2.21, "growth_for_these_energies": {"favours_the_defect": "most", "in_equilibrium_with": ["solid Mo₃Te₄ from the Materials Project", "solid TaTe₂ from the Materials Project"]}}, "bader_charges": {"method": "Bader's partition of r²SCAN+rVV10's density in our DFT code, on VASP's structures and spins, in units of e. They are usually much smaller than formal charges.", "by_the_cell's_charge": {"+1": {"guest": 1.19, "nearest_neighbours": [{"element": "Mo", "count": 1, "mean_charge": 0.47, "in_the_perfect_crystal": 0.68}, {"element": "Te", "count": 6, "mean_charge": -0.39, "in_the_perfect_crystal": -0.34}]}, "−1": {"guest": 1.17, "nearest_neighbours": [{"element": "Mo", "count": 3, "mean_charge": 0.54, "in_the_perfect_crystal": 0.68}, {"element": "Te", "count": 6, "mean_charge": -0.45, "in_the_perfect_crystal": -0.34}]}}}, "second_code": {"method": "Our DFT code repeated the stable states in r²SCAN+rVV10 as single points on VASP's structures and spins, with its own PAW files and its own energies of the elements. It then searched each for a lower electronic state, with the spin free and the atoms held. The structures, the band edges, any change in a larger supercell and any hydrogen-like estimate are taken from the first calculation, so those aren't checked.", "levels_above_valence_band": {"(+1/−1)": {"VASP_eV": 0.63, "dft_eV": 0.63, "difference_as_percent_of_the_gap": 0.1}}, "formation_energy_from_the_elements_in_mid_gap": {"VASP_eV": 1.75, "dft_eV": 1.65, "difference_as_percent": -5.7}, "search_by_charge": {"+1": "It found no state more than 0.05 eV lower.", "−1": "It found no state more than 0.05 eV lower."}}, "g0w0": {"method": "Our DFT code ran G₀W₀ from r²SCAN, without spin–orbit coupling, on the host's own cell, with a k-mesh of 5×5×2, and on the defect's closed shells, with the supercell's 54 sites and one k-point. A closed shell's quasiparticle gives the level with the atoms held, and our own code corrects that for the cell's size, taking its charge as a point. It also adds the change that treating the layers as dielectric slabs makes to r²SCAN+rVV10's level in that cell. VASP's energy of the relaxation that follows is added where an electron leaves, and subtracted where one arrives. A level that takes several electrons at once is the mean of its steps. These levels weren't converged in the cell's size or checked against measurements, and a d or f level can depend strongly on the functional from which G₀W₀ starts.", "host's_gap_eV": 1.09, "levels": {"(+1/−1)": {"r²SCAN+rVV10's_level_as_percent_of_HSE06's_gap": 53, "G₀W₀'s_level_above_its_valence_band_eV": 0.52, "as_percent_of_its_gap": 47, "steps": [{"from_charge": 1, "to_charge": 0, "G₀W₀'s_level_with_the_atoms_held_eV": 0.74, "r²SCAN+rVV10's_relaxation_energy_eV": 0.04, "doubt": "Relaxed from its copy nearest the initial structure, the final state lies 0.09 eV lower in this supercell, so the relaxation energy is unsure by at least that difference. The guest has a host atom's site at a charge of +1 but not at 0, so this relaxation energy includes that rearrangement.", "change_in_a_larger_supercell_eV": -0.01}, {"from_charge": -1, "to_charge": 0, "G₀W₀'s_level_with_the_atoms_held_eV": 0.46, "doubt": "Relaxed from its copy nearest the initial structure, the final state lies 0.07 eV lower in this supercell, so the relaxation energy is unsure by at least that difference. The guest has a host atom's site at a charge of −1 but not at 0, so this relaxation energy includes that rearrangement.", "change_in_a_larger_supercell_eV": 0.04}]}}}}, "HSE06": {"method": {"name": "HSE06 supercell at one k-point, with the atoms relaxed from where r²SCAN+rVV10 left them after a search in PBEsol, and from the structures that were supplied afterwards, and corrected for its size, with r²SCAN+rVV10's changes of energy in a larger supercell of 114 atoms at four k-points", "program": "Our DFT code, after the semilocal runs in VASP 6.6.1, with our own scripts for the search, the relaxations and the size correction", "known_error": "As it's run here, against 9 measured levels of interstitials (all in Si or Ge), this method was 0.13 eV off on average, or 12% of the gap (28% at worst), where guessing mid-gap is 26% off. Any that it didn't find in the gap (2) count as at its edge. That missed our pass mark, since it lacked over a fifth of the levels. It gave no value for 1 more. As it's run here, against 33 measured levels of 4d and 5d metals on a site (21 in Si or Ge), this method was 0.12 eV off on average, or 10% of the gap (32% at worst), and mostly too high, where guessing mid-gap is 26% off. Any that it didn't find in the gap (6) count as at its edge. That passed our mark. The tests of the method as it's run here weren't blind: the calculation, and our rules for which values count, were refined after results on those cases had been seen, though nothing was fitted to them."}, "values": {"host_band_gap_eV": 1.21, "stable_charges": [1, -1], "transition_levels": [{"charges": "+1/-1", "above_valence_band_eV": 0.44, "below_conduction_band_eV": 0.77}]}}, "DD-RSH-CAM": {"method": {"name": "DD-RSH-CAM supercell at one k-point, with the atoms relaxed from where r²SCAN+rVV10 left them after a search in PBEsol, and from the structures that were supplied afterwards, and corrected for its size, with r²SCAN+rVV10's changes of energy in a larger supercell of 114 atoms at four k-points", "program": "Our DFT code, after the semilocal runs in VASP 6.6.1, with our own scripts for the search, the relaxations and the size correction", "known_error": "As it's run here, against 9 measured levels of interstitials (all in Si or Ge), this method was 0.23 eV off on average, or 20% of the gap (54% at worst), and mostly too high, where guessing mid-gap is 26% off. Any that it didn't find in the gap (2) count as at its edge. That missed our pass mark, since it lacked over a fifth of the levels. It gave no value for 1 more. As it's run here, against 31 measured levels of 4d and 5d metals on a site (21 in Si or Ge), this method was 0.17 eV off on average, or 13% of the gap (32% at worst), and mostly too high, where guessing mid-gap is 25% off. Any that it didn't find in the gap (6) count as at its edge. That passed our mark. It gave no value for 2 more. The tests of the method as it's run here weren't blind: the calculation, and our rules for which values count, were refined after results on those cases had been seen, though nothing was fitted to them."}, "values": {"host_band_gap_eV": 1.14, "stable_charges": [1, -1], "transition_levels": [{"charges": "+1/-1", "above_valence_band_eV": 0.44, "below_conduction_band_eV": 0.7}]}}}, "formation_energy_from_the_elements_in_mid_gap": {"about": "The guest comes from its element at 0 K, and any atom that it replaces returns to its own, so no compound limits their chemical potentials. The Fermi level is in the middle of HSE06's gap, and each method has its own lowest charge there. The elements have r²SCAN's structures and magnetic orders in each method, but for weak moments and moves worth under 0.05 eV, and any change that r²SCAN found in a larger supercell is added in each. Unless it's noted otherwise, the r²SCAN and rev-vdW-DF2 values are VASP's, shifted by our DFT code's difference from it on single points in r²SCAN. The HSE06 value comes from the same code and supercells as its levels, with no dispersion forces. The rev-vdW-DF2 value comes from single points in VASP on r²SCAN's structures and spins, at each charge within 0.5 eV of the lowest in r²SCAN. HSE06's and rev-vdW-DF2's formation energies haven't been checked against measurements. The charge in mid-gap is +1 in r²SCAN+rVV10, −1 in HSE06, +1 in rev-vdW-DF2. HSE06's value rests on elemental Ta, and a hybrid is poorly suited to a metal with partly filled d bands.", "r²SCAN+rVV10": {"program": "VASP, shifted towards our DFT code", "charge": 1, "energy_eV": 1.65}, "HSE06": {"program": "our DFT code", "charge": -1, "energy_eV": 0.99, "by_charge_with_fermi_level_at_valence_band_top_eV": {"+1": 0.71, "−1": 1.6}}, "rev-vdW-DF2": {"program": "VASP, shifted towards our DFT code", "charge": 1, "energy_eV": 1.64}, "agreement": {"on_the_sign": "they agree", "spread_eV": 0.66, "spread_as_percent_of_the_mean_size": 46}}, "explaining_quantities": {"about": "These are for the first supercell, and the charges that came out stable, except those whose energy is only an estimate. Each functional relaxes from the last one's structure, and stops once it's predicted to gain under 8 meV more (16 in r²SCAN, after its first step), so distances may be a few hundredths of an Å off its own minimum, or still the last one's. One k-point can split bonds that should be equal, by as much as 6% for a soft centre in a narrow gap, and so a splitting of that size doesn't show a real distortion. A guest's move off its site may be false too. Orbitals are Kohn–Sham ones at the supercell's one k-point, which misses the band edges, and count from that functional's own valence-band top with no correction for the cell's charge, so they aren't transition levels. The nearest atoms needn't all be bonded.", "host_band_edges_on_r²SCAN+rVV10's_structure_with_the_mean_potentials_aligned": {"r²SCAN+rVV10": {"valence_band_top_eV": 0.0, "conduction_band_bottom_eV": 0.86}, "HSE06": {"valence_band_top_eV": -0.25, "conduction_band_bottom_eV": 0.94}}, "host_static_permittivity_in_r²SCAN_principal_values": [8.9, 20.4, 20.4], "r²SCAN+rVV10": {"moments_and_shares": "within VASP's atomic spheres", "by_charge": {"+1": {"no_atom_moved_in_this_functional": true, "nearest_atoms_Å": {"Mo": [2.51, 3.12, 3.12], "Te": [2.64, 2.64, 2.97, 2.97, 2.98, 2.98]}, "largest_move_of_a_host_atom_Å": 2.03, "the_cell's_moment_μB": 0, "highest_filled_orbital": {"eV": -0.21, "percent_on_the_guest": 1}, "lowest_empty_orbital": {"eV": 0.58, "percent_on_the_guest": 3}}, "-1": {"no_atom_moved_in_this_functional": true, "nearest_atoms_Å": {"Mo": [2.62, 3.11, 3.16], "Te": [2.67, 2.67, 2.84, 2.84, 2.92, 2.92]}, "largest_move_of_a_host_atom_Å": 2.21, "the_cell's_moment_μB": 0, "highest_filled_orbital": {"eV": 0.39, "percent_on_the_guest": 1}, "lowest_empty_orbital": {"eV": 1.13, "percent_on_the_guest": 1}}}}, "HSE06": {"moments_and_shares": "Hirshfeld's and Voronoi's, in our DFT code", "by_charge": {"+1": {"nearest_atoms_Å": {"Mo": [2.51, 3.13, 3.13], "Te": [2.64, 2.64, 2.96, 2.96, 2.97, 2.97]}, "largest_move_of_a_host_atom_Å": 2.04, "the_cell's_moment_μB": 0, "highest_filled_orbital": {"eV": -0.23, "percent_on_the_guest": 0}, "lowest_empty_orbital": {"eV": 0.86, "percent_on_the_guest": 4}}, "-1": {"nearest_atoms_Å": {"Mo": [2.62, 3.11, 3.16], "Te": [2.66, 2.66, 2.82, 2.82, 2.9, 2.91]}, "largest_move_of_a_host_atom_Å": 2.2, "the_cell's_moment_μB": 0, "highest_filled_orbital": {"eV": 0.33, "percent_on_the_guest": 1}, "lowest_empty_orbital": {"eV": 1.5, "percent_on_the_guest": 1}}}}, "DD-RSH-CAM": {"moments_and_shares": "Hirshfeld's and Voronoi's, in our DFT code", "by_charge": {"+1": {"nearest_atoms_Å": {"Mo": [2.51, 3.13, 3.13], "Te": [2.65, 2.65, 2.97, 2.97, 2.97, 2.97]}, "largest_move_of_a_host_atom_Å": 2.05, "the_cell's_moment_μB": 0, "highest_filled_orbital": {"eV": -0.21, "percent_on_the_guest": 0}, "lowest_empty_orbital": {"eV": 0.83, "percent_on_the_guest": 4}}, "-1": {"nearest_atoms_Å": {"Mo": [2.62, 3.11, 3.16], "Te": [2.67, 2.68, 2.83, 2.83, 2.91, 2.91]}, "largest_move_of_a_host_atom_Å": 2.2, "the_cell's_moment_μB": 0, "highest_filled_orbital": {"eV": 0.35, "percent_on_the_guest": 1}, "lowest_empty_orbital": {"eV": 1.43, "percent_on_the_guest": 2}}}}}, "structure": {"host": {"relaxed_in": "r²SCAN+rVV10", "relaxed_by": "our DFT code", "cell": {"a": 3.542, "c": 14.181}, "sites": [["Mo", "2c", "1/3", "2/3", 0.25], ["Te", "4f", "1/3", "2/3", 0.6235]], "starting_structure": "a measured one from the Crystallography Open Database"}, "defect_in_r²SCAN+rVV10": {"supercell_vectors_Å": [[10.627, 0.0, 0.0], [5.313, 9.203, 0.0], [0.0, 0.0, 14.181]], "the_16_nearest_atoms_from_the_guest_by_charge_Å": {"+1": [["Mo", 2.17, 1.25, 0.0], ["Te", -1.46, -0.84, -2.03], ["Te", -1.46, -0.84, 2.03], ["Te", 2.22, -0.83, -1.8], ["Te", 2.22, -0.83, 1.8], ["Te", 0.39, 2.35, 1.79], ["Te", 0.39, 2.35, -1.79], ["Mo", -1.41, -2.78, 0.0], ["Mo", -3.12, 0.16, 0.0], ["Mo", 2.19, -2.88, 0.0], ["Mo", -1.4, 3.34, 0.0], ["Te", -3.13, 2.27, 1.77], ["Te", 0.4, -3.84, -1.78], ["Te", -3.13, 2.27, -1.78], ["Te", 0.4, -3.84, 1.79], ["Mo", 4.31, 0.02, 0.0]], "-1": [["Mo", -2.13, 1.52, 0.0], ["Te", 1.47, -0.99, -1.99], ["Te", 1.47, -0.99, 1.99], ["Te", -0.25, 2.1, -1.9], ["Te", -0.25, 2.1, 1.9], ["Te", -2.25, -0.77, -1.69], ["Te", -2.25, -0.77, 1.7], ["Mo", 1.18, -2.88, 0.0], ["Mo", 3.16, 0.08, 0.0], ["Mo", 1.64, 2.93, 0.0], ["Mo", -2.19, -2.92, 0.0], ["Mo", -0.7, 3.99, 0.0], ["Te", 3.25, 2.1, 1.89], ["Te", 3.25, 2.09, -1.89], ["Mo", -4.34, 0.1, 0.0], ["Te", -0.51, -3.91, 1.84]]}}}, "notes": {"on all the methods": ["Charges from +5 to −3 were calculated, in a supercell of 54 atoms whose images lie 10.6 Å apart. There, at one mean-value k-point, away from Γ, VASP relaxed 128 defect structures with PBEsol, and then, with r²SCAN+rVV10, the best at each charge that the defect held. A relaxation stops, often at its first step in the second functional, once it is predicted to gain under 4 meV more in the first or 8 meV in the second (16 after its first step), and that gain is counted. One that runs out of steps may have up to 50 meV left. The size correction (after Kumagai and Oba) uses a static permittivity of 9 to 20 by axis. That correction takes the crystal as uniform, and served for the search's comparisons of sites, structures and spins in PBEsol and r²SCAN+rVV10, and for relaxation energies. For the formation energies and levels it was then replaced, in each functional and supercell, by a like correction for a Gaussian charge in a stack of dielectric slabs, one for each layer, with 0.5 Å of vacuum between them and the same overall permittivities. That includes a dipole across the nearest gap between layers, whose size was matched to the far atoms' potentials. None of the tests against measurements used the slabs. Of the structures in PBEsol, 72 began from random places, at charges of +4, +3, +2, +1, 0 and −1, and 13 of these came to no usable end. Where PBEsol left other forms near the best there, the lowest few were relaxed in r²SCAN+rVV10 too. Last, ten in PBEsol began from the best structure of a nearby charge. That stage found no clearly lower state that is counted. After all that, two more structures were supplied, since other runs of ours suggested a lower state or a further stable charge. At +1 and −1 there were two that we had reached by relaxations, at this charge or others, from a starting structure with the guest in a host atom's place and that atom beside it. Each was relaxed in r²SCAN+rVV10 in the first supercell and, if it was sound there, in the larger one, which decides. That lowered r²SCAN+rVV10's own state by 0.39 eV at +1 and 0.35 eV at −1. Each form that we had reached so was also tried in PBEsol at any nearby charge where it seemed promising, and only the best were supplied.", "But for what was supplied, only its likeliest places and some random ones were calculated, so a lower one may have been missed.", "A guest that takes a host atom's site, and leaves that atom between the others, can count as this defect too, but the search often misses such forms. The values aren't compared with those of the two as separate defects, which may cost less.", "At a charge of +1 and −1 it has in effect taken one Mo's site in the first supercell, so the atom without a site is the host's.", "At a charge of 0 the larger supercell changed the energy by far more than is usual, so the two cells may have relaxed to different structures, and the energies and levels there are less sure.", "Only the nearest neighbours are listed, so longer bonds may be left out.", "Every value leaves out spin–orbit coupling, which in r²SCAN+rVV10 hardly changes the host's gap. It is strong in the 5d shell of Ta, so any level or spin that involves that shell is less sure.", "The host was relaxed with its symmetry kept. On a coarser k-mesh that both codes took, VASP's gap with the supercell's PAW files differs from our DFT code's in HSE06 by −0.004 eV (−0.3%), and in DD-RSH-CAM by +0.008 eV (+0.7%).", "DD-RSH-CAM's share of exact exchange comes from the electronic permittivity in r²SCAN, and wasn't made self-consistent. Fitted to the screening in the random-phase approximation on r²SCAN's bands, its inverse range is 1.32 Å⁻¹.", "The search can still miss a lower structure. In 91 settled defects of a random sample, twelve further random starting structures at each charge that they held lowered the least energy at some Fermi level by over 0.1 eV in 11, in r²SCAN's first supercell. The median of those falls was 0.4 eV (17% of the gap), and the largest 1.9 eV. Counting unstable charges too, 27 of 424 states fell by over 0.1 eV. This record's values include no such further random structures.", "To scale any error here, 0.1 eV is 8.4% of this crystal's gap in HSE06. The tests and other runs of ours that the methods' notes cite mostly used earlier builds of the programs."], "on r²SCAN+rVV10": ["Aligned by the mean electrostatic potential, HSE06's valence-band top lies 0.25 eV below r²SCAN+rVV10's, and its conduction-band bottom 0.08 eV above r²SCAN+rVV10's, whose gap is 0.86 eV with the supercell's settings. Unless it is said below, a deep level stays put while those edges move, so its depth changes by that edge's shift.", "With r²SCAN+rVV10, VASP also relaxed the states that are stable or nearly so in a larger supercell, of 114 atoms whose images lie 15.4 Å apart, and corrected them likewise. That changed their energies by −0.08 eV at +3, −0.40 eV at +2, −0.47 eV at +1, −0.48 eV at 0 and −0.44 eV at −1. In that cell they and the perfect crystal were last relaxed with four k-points in place of one, which by itself changed their energies by up to 0.03 eV. The results include those changes, while the structures and the relaxation that follows a capture are the first cell's. Any other charge takes the change of the nearest one that was repeated. Counting from the valence-band top, the first cell alone gave (+1/−1) at 0.61 eV. A still larger cell might move the formation energy by up to as much again, either way.", "The level (+1/−1) takes more than one electron at once (negative U), and there the charge 0 lies 0.19 eV higher.", "At a charge of +1, it has 1 Mo at 2.51 Å and 6 Te at 2.64 to 2.98 Å, and one Mo atom has moved 2.0 Å away from it. At a charge of −1, it has 3 Mo at 2.62 to 3.16 Å and 6 Te at 2.67 to 2.92 Å, and 2 Mo atoms have moved 1.7 to 2.2 Å off their sites.", "From its element at 0 K, whatever else that would form, it costs 0.56 eV less.", "At a charge of 0 the defect can capture an electron from the conduction-band bottom, which frees 0.75 eV. Its luminescence isn't settled, since in one parabola the forces would account for under half of the relaxation within the cell (as where a bond forms or breaks, or more rarely where one k-point sets the two states' unlike orientations apart in energy). The atoms then move, by 27.4 amu^½ Å in mass-weighted distance. Any error in HSE06's gap passes into these energies. So this capture's relaxation may include a step from one well to another, which one pair of parabolas doesn't describe, and no phonon energy, Huang–Rhys factor, barrier or width is given. This capture is at the level (0/−1), 0.44 eV above the valence-band top and 0.75 eV below the conduction-band bottom. That isn't among the levels above, since the state at a charge of 0 misses being stable by 0.19 eV where it comes nearest. In that state, with one unpaired electron and 35% of the atoms' spin on one Mo, it has 3 Mo at 2.63 to 2.84 Å and 6 Te at 2.71 to 2.97 Å, and one Mo atom has moved 1.7 Å away from it. The guest has a host atom's site at a charge of −1 but not at 0, so the zero-phonon line and any relaxation energy include that rearrangement, which a capture may not bring about.", "Each layer's mean position in its plane was held, since in a supercell one defect can make whole layers slide, as it couldn't in a large crystal. Where Ta has a partly filled d or f shell, its levels are less sure, since r²SCAN misplaces such a shell.", "These numbers aren't settled, and are only for information. With the Fermi level at the valence-band top, the formation energy came out at 3.94 eV at a charge of +5.", "With the Fermi level at the valence-band top, the formation energy is 3.45 eV at a charge of +4, 3.12 eV at +3, 5.64 eV at −2 and 9.47 eV at −3. By these runs those charges are never stable, and in a larger cell the defect may not keep them.", "The chemical potentials rest on energies at 0 K in r²SCAN+rVV10, by our DFT code, of the elements, the host and any competing phases, each relaxed within its symmetry and searched for lower magnetic states in small cells. Those phases were picked from lists of known and predicted crystals by earlier calculations and learned potentials' estimates, so one may have been missed. Unmeasured cells that seem to be only the host with a little of the guest weren't counted."], "on HSE06": ["Our DFT code then relaxed the perfect cell and twelve of the defect's structures in HSE06, on the same lattice but without dispersion forces. The perfect cell's atoms moved by up to 0.02 Å, which gained 0.13 eV, and the defect's structures were given the same moves beforehand. The valence-band top and the gap of 1.21 eV are HSE06's by our DFT code for the crystal's own cell, whose atoms were relaxed likewise, but on a k-mesh and with its symmetry kept. That widened the gap by 0.02 eV.", "At each structure's end our DFT code searched for a lower electronic state, with the net spin free. The atoms were held in that search, so it can miss a state that is lower only once they have moved. For the states that count it found none more than 0.03 eV lower.", "Last, this hybrid relaxed the defect straight from each supplied structure. At +1 and −1 that gave the state that counts, whose gain on relaxing is from there.", "With r²SCAN+rVV10, VASP also relaxed the states that are stable or nearly so in a larger supercell, of 114 atoms whose images lie 15.4 Å apart, and corrected them likewise. That changed their energies by −0.08 eV at +3, −0.40 eV at +2, −0.47 eV at +1, −0.48 eV at 0 and −0.44 eV at −1. In that cell they and the perfect crystal were last relaxed with four k-points in place of one, which by itself changed their energies by up to 0.03 eV. HSE06 wasn't run in that cell, and its energies at those charges are given the same changes. Any other charge takes the change of the nearest one that was repeated.", "As the Fermi level rises through the gap, the defect's charge goes from +1 to −1. (+1/−1) lies 0.44 eV above the valence-band top and 0.77 eV below the conduction-band bottom. It takes more than one electron at once (negative U), and there the charge 0 lies 0.23 eV higher.", "Counting from the valence-band top, the study from r²SCAN+rVV10's energies, in HSE06's gap of 1.19 eV on r²SCAN's structure, has (+1/−1) at 0.63 eV.", "At a charge of +1, it has 1 Mo at 2.51 Å and 6 Te at 2.64 to 2.97 Å, and one Mo atom has moved 2.0 Å away from it. At a charge of −1, it has 3 Mo at 2.62 to 3.16 Å and 6 Te at 2.66 to 2.91 Å, and 2 Mo atoms have moved 1.7 to 2.2 Å off their sites.", "The defect's own relaxation in HSE06 gained 0.04 eV at +5, 0.01 eV at +4, 0.01 eV at +3, 0.02 eV at +2, 0.01 eV at +1, 0.02 eV at 0, 0.01 eV at −1, 0.03 eV at −2 and 0.35 eV at −3.", "The following capture's numbers are only for information, and aren't settled, since one of its two states isn't counted as stable. At a charge of 0 the defect can capture a hole from the valence-band top, which frees 0.68 eV. The atoms then move, by 20.7 amu^½ Å in mass-weighted distance, and give 0.60 eV to phonons, so the emission peaks at 0.07 eV. Any error in HSE06's gap passes into these energies. So this capture's relaxation may include a step from one well to another, which one pair of parabolas doesn't describe, and no phonon energy, Huang–Rhys factor, barrier or width is given. This capture is at the level (+1/0), 0.68 eV above the valence-band top and 0.53 eV below the conduction-band bottom. That isn't among the levels above, since the state at a charge of 0 misses being stable by 0.23 eV where it comes nearest. In that state, with one unpaired electron and 64% of the atoms' spin on four Mo, it has 3 Mo at 2.62 to 2.86 Å and 6 Te at 2.71 to 2.94 Å, and one Mo atom has moved 1.7 Å away from it. The guest has a host atom's site at a charge of +1 but not at 0, so the zero-phonon line and any relaxation energy include that rearrangement, which a capture may not bring about.", "Each layer's mean position in its plane was held, since in a supercell one defect can make whole layers slide, as it couldn't in a large crystal. Where Ta has a partly filled d or f shell, its levels are less sure, since its starting structures and spins come mostly from semilocal functionals, and a hybrid too can misplace such a shell."], "on DD-RSH-CAM": ["Our DFT code then relaxed the perfect cell and twelve of the defect's structures in DD-RSH-CAM, on the same lattice but without dispersion forces. The perfect cell's atoms moved by up to 0.02 Å, which gained 0.09 eV, and the defect's structures were given the same moves beforehand. The valence-band top and the gap of 1.14 eV are DD-RSH-CAM's by our DFT code for the crystal's own cell, whose atoms were relaxed likewise, but on a k-mesh and with its symmetry kept. That widened the gap by 0.01 eV. DD-RSH-CAM's share of exact exchange falls from 100% at short range to 6% at long range, which is the inverse of the crystal's electronic permittivity, and is half way between at 0.4 Å. Where a band edge is made of d levels whose shell isn't full, DD-RSH-CAM's gap can be far too wide: by 1 to 3 eV in the monoxides from MnO to NiO (Liu et al., 2020, J. Phys.: Condens. Matter 32, 015502). In our tests it is 0.7 eV too wide in TiO₂, whose shell is empty, and in LiCoO₂, whose cobalt has no moment, it is 6.5 eV where HSE06 gives 4.2.", "At each structure's end our DFT code searched for a lower electronic state, with the net spin free. The atoms were held in that search, so it can miss a state that is lower only once they have moved. For the states that count it found none more than 0.03 eV lower.", "Last, this hybrid relaxed the defect straight from each supplied structure. At +1 and −1 that gave the state that counts, whose gain on relaxing is from there.", "With r²SCAN+rVV10, VASP also relaxed the states that are stable or nearly so in a larger supercell, of 114 atoms whose images lie 15.4 Å apart, and corrected them likewise. That changed their energies by −0.08 eV at +3, −0.40 eV at +2, −0.47 eV at +1, −0.48 eV at 0 and −0.44 eV at −1. In that cell they and the perfect crystal were last relaxed with four k-points in place of one, which by itself changed their energies by up to 0.03 eV. DD-RSH-CAM wasn't run in that cell, and its energies at those charges are given the same changes. Any other charge takes the change of the nearest one that was repeated.", "As the Fermi level rises through the gap, the defect's charge goes from +1 to −1. (+1/−1) lies 0.44 eV above the valence-band top and 0.70 eV below the conduction-band bottom. It takes more than one electron at once (negative U), and there the charge 0 lies 0.23 eV higher.", "Counting from the valence-band top, the study from r²SCAN+rVV10's energies, in HSE06's gap of 1.2 eV, has (+1/−1) at 0.63 eV. That puts (+1/−1) 0.56 eV below HSE06's conduction-band bottom.", "At a charge of +1, it has 1 Mo at 2.51 Å and 6 Te at 2.65 to 2.97 Å, and one Mo atom has moved 2.0 Å away from it. At a charge of −1, it has 3 Mo at 2.62 to 3.16 Å and 6 Te at 2.67 to 2.91 Å, and 2 Mo atoms have moved 1.7 to 2.2 Å off their sites.", "The defect's own relaxation in DD-RSH-CAM gained 0.02 eV at +5, 0.00 eV at +4, 0.00 eV at +3, 0.02 eV at +2, 0.01 eV at +1, 0.02 eV at 0, 0.01 eV at −1, 0.03 eV at −2 and 0.31 eV at −3.", "The following capture's numbers are only for information, and aren't settled, since one of its two states isn't counted as stable. At a charge of 0 the defect can capture a hole from the valence-band top, which frees 0.67 eV. The atoms then move, by 20.6 amu^½ Å in mass-weighted distance, and give 0.56 eV to phonons, so the emission peaks at 0.10 eV. Any error in DD-RSH-CAM's gap passes into these energies. So this capture's relaxation may include a step from one well to another, which one pair of parabolas doesn't describe, and no phonon energy, Huang–Rhys factor, barrier or width is given. This capture is at the level (+1/0), 0.67 eV above the valence-band top and 0.47 eV below the conduction-band bottom. That isn't among the levels above, since the state at a charge of 0 misses being stable by 0.23 eV where it comes nearest. In that state, with one unpaired electron and 69% of the atoms' spin on four Mo, it has 3 Mo at 2.62 to 2.86 Å and 6 Te at 2.72 to 2.94 Å, and one Mo atom has moved 1.7 Å away from it. The guest has a host atom's site at a charge of +1 but not at 0, so the zero-phonon line and any relaxation energy include that rearrangement, which a capture may not bring about.", "Each layer's mean position in its plane was held, since in a supercell one defect can make whole layers slide, as it couldn't in a large crystal. Where Ta has a partly filled d or f shell, its levels are less sure, since its starting structures and spins come mostly from semilocal functionals, and a hybrid too can misplace such a shell."]}, "run_times": ["HSE06 single point, with a search for lower states, in our DFT code (54 atoms): 388 s on 8 vCPUs (AMD EPYC).", "HSE06 relaxation, with a search for lower states, in our DFT code, 12 runs (54 to 55 atoms): 198 to 8,353 s each on 8 vCPUs (AMD EPYC, Intel Xeon).", "HSE06 band edges of the host in our DFT code (6 atoms): 5 s on 16 vCPUs (AMD EPYC).", "HSE06 relaxation of the host's own cell in our DFT code (6 atoms): 12 s on 8 vCPUs (AMD EPYC).", "HSE06 band edges of the host in our DFT code (6 atoms): 23 s on 8 vCPUs (Intel Xeon).", "DD-RSH-CAM single point, with a search for lower states, in our DFT code (54 atoms): 519 s on 8 vCPUs (AMD EPYC).", "DD-RSH-CAM relaxation, with a search for lower states, in our DFT code, 12 runs (54 to 55 atoms): 305 to 15,849 s each on 8 vCPUs (AMD EPYC, Intel Xeon).", "DD-RSH-CAM band edges of the host in our DFT code (6 atoms): 8 s on 16 vCPUs (AMD EPYC).", "DD-RSH-CAM relaxation of the host's own cell in our DFT code (6 atoms): 12 s on 8 vCPUs (AMD EPYC).", "DD-RSH-CAM band edges of the host in our DFT code (6 atoms): 22 s on 8 vCPUs (Intel Xeon).", "HSE06 relaxation, with a search for lower states, in our DFT code, 3 runs (55 atoms): 19 to 39 s each on one H100.", "HSE06 single point, with a search for lower states, in our DFT code (55 atoms): 11 s on one H100.", "DD-RSH-CAM relaxation, with a search for lower states, in our DFT code, 3 runs (55 atoms): 28 to 54 s each on one H100.", "DD-RSH-CAM single point, with a search for lower states, in our DFT code (55 atoms): 13 s on one H100.", "HSE06 single point of a reference in our DFT code (1 atoms): 13 s on 8 vCPUs (AMD EPYC).", "r²SCAN+rVV10 single point, with a search for lower states, in our DFT code, 3 runs (54 to 55 atoms): 200 to 324 s each on 8 vCPUs (AMD EPYC, AMD EPYC 9755).", "r²SCAN+rVV10 single point of a reference in our DFT code (1 atoms): 7 s on 8 vCPUs (Intel Xeon).", "G₀W₀ of the host in our DFT code (6 atoms): 19 s on 16 vCPUs (AMD EPYC).", "G₀W₀ of a doped supercell in our DFT code, 2 runs (55 atoms): 157 to 172 s each on 16 vCPUs (AMD EPYC 9755)."]}